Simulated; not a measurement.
{"formula": "Ag2CdSiS4", "space_group": "Pmn2_1", "property": "effective masses", "method": {"name": "r²SCAN without spin–orbit coupling or phonons, as the bare bands' conductivity masses, averaged over each edge's carriers at 300 K", "program": "The DFT code and BoltzTraP2 26.3.1", "known_error": "In our tests against HSE06 with spin–orbit coupling, r²SCAN's mean masses were 8% off for the electrons of 12 semiconductors and 13% off for the holes of nine, which were mostly too light."}, "notes": ["A carrier's mass is the harmonic mean over directions.", "The distance to the next band is the least at one k-point, among the states within 0.1 eV of the edge.", "The remaining notes are on the crystal's structure and ground state.", "r²SCAN puts Cu's and Ag's filled d levels too high, so such a compound's gap is typically 0.6 to 1.1 eV too narrow, and can close."], "values": {"electron_mass_mₑ": 0.23, "electron_masses_by_direction_mₑ": {"along a": 0.22, "along c": 0.23, "along b": 0.25}, "electron_density_of_states_mass_mₑ": 0.22, "effective_density_of_conduction_states_at_300_K_per_cm3": 2.7e+18, "conduction_bottom_at": "Γ", "distance_to_the_next_conduction_band_eV": 1.09, "hole_mass_mₑ": 1.0, "hole_masses_by_direction_mₑ": {"along a": 0.54, "along b": 1.5, "along c": 2.5}, "hole_density_of_states_mass_mₑ": 1.2, "effective_density_of_valence_states_at_300_K_per_cm3": 3.3e+19, "valence_top_at": "Γ", "distance_to_the_next_valence_band_eV": 0.13}, "structure": {"cell": {"a": 7.648, "b": 7.045, "c": 6.606}, "sites": [["Ag", "4b", 0.2397, 0.173, 0], ["Cd", "2a", 0, 0.3633, 0.4814], ["Si", "2a", 0, 0.6766, 0.9834], ["S", "2a", 0, 0.3945, 0.8679], ["S", "2a", 0, 0.6815, 0.3057], ["S", "4b", 0.2263, 0.8279, 0.88]], "relaxed_in": "r²SCAN", "starting_structure": "a calculated one from the Materials Cloud three-dimensional crystals database, as copied in the data set Massive Atomic Diversity"}, "ground_state": {"method": "r²SCAN", "program": "dft", "energy_above_hull_meV_per_atom": 0, "magnetic_order": "none"}, "run_times": {"this_property": ["r²SCAN single point with band energies, 6 runs (16 atoms, 36 k-points): from 16 s (bands at 36 k-points) to 98 s (bands at 320 k-points) on 16 vCPUs, summing to 5.1 min.", "BoltzTraP2, band interpolation and Boltzmann transport (16 atoms, 4 bands, 314 irreducible k-points): 8 s on 4 vCPUs (AMD EPYC).", "Together these used 82 vCPU-minutes."]}}